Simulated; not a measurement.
{"formula": "Cs2NaMnF6", "space_group": "I4/mmm", "property": "lattice thermal conductivity", "of": {"temperature_K": 600}, "method": {"name": "the phonons' Boltzmann equation with three-phonon, four-phonon and isotope scattering but none by spins, and wave-like tunnelling between branches, on forces from r²SCAN+U", "program": "The DFT code, phono3py 4.13 and FourPhonon 1.3, with our own scripts for the force constants", "known_error": "In our tests near 300 K, some in PBEsol, crystals that were too anharmonic for this method or had imaginary modes came out at 0.3 to 4 times the measured value."}, "notes": ["The crystal is taken as perfectly ordered, and any mixing of its elements on one kind of site, as in a solid solution, would usually lower the conductivity, and greatly if their masses differ widely.", "The forces are those of the ferromagnetic state that was calculated, at 0 K. Heat that the spins carry is left out, and so is their scattering of phonons. That scattering would lower the lattice's part, above all where the spins are disordered. In our test at 300 K, MnF₂, MnO and MnTe, and NiO and Fe₂O₃ with a U, came out at 0.7 to 1.4 times their measured conductivities, but Cr₂O₃ at 3.4 times.", "An element's sites are numbered in the order in which the structure lists them.", "Wavevectors q are in the reciprocal axes of the conventional cell.", "The remaining notes are on the crystal's structure and ground state.", "In our tests on five chlorides and bromides, the gap in r²SCAN with a U was up to 1.5 eV too narrow. We have tested no fluoride, whose gap may be several eV too narrow.", "r²SCAN+U can choose the wrong magnetic order, or give one to a crystal that really has none.", "With a U, an order of the d orbitals can distort a crystal far more than it really does."], "caution": "Some of these results are doubtful; see the notes after them.", "values": {"conductivity_W_per_m_K": null}, "structure": {"cell": {"a": 6.114, "c": 8.894}, "sites": [["Cs", "4d", 0, 0.5, 0.25], ["Na", "2a", 0, 0, 0], ["Mn", "2b", 0, 0, 0.5], ["F", "4e", 0, 0, 0.26], ["F", "8h", 0.2824, 0.2824, 0]], "relaxed_in": "r²SCAN+U (U = 1.7 eV on Mn)", "starting_structure": "a calculated one from the Materials Project"}, "ground_state": {"method": "r²SCAN+U", "program": "dft", "energy_above_hull_meV_per_atom": 0, "magnetic_order": "ferromagnetic", "kind_of_order_is_decided_in_this_method": false}, "notes_on_the_results": {"notes": ["The conductivity isn't settled, since in displacements as large as thermal motion's at 600 K the cubic forces are 35.9% of the harmonic ones, and we trust force constants of the lattice at rest only up to 30%. The fitted force constants give no imaginary phonon.", "Its phonons' widths are on average 15.9% of their frequencies, counting none as over 100%, where we trust this perturbation theory only up to 8%. Without four-phonon scattering, whose calculated rates are unsure once they are so high, the mean width would be 7.5%. The solution itself came to 0.86 W/(m K), as a mean over directions. That and the figures below may be far off, and count as no values. In our tests, crystals that were too anharmonic mostly came out at 0.4 to 0.9 times their measured conductivities, but CuI at 4 times. The force constants were fitted to the forces in 82 randomly displaced supercells, with Born charges found by perturbation theory with PBEsol+U, on the crystal as relaxed in that, with a U of 3.9 eV on Mn.", "By direction, the solution came to 0.83 W/(m K) in the plane of a and b, and 0.91 along c.", "The heat capacity is 2.42 MJ/(m³ K). In displacements as large as classical thermal motion's, the cubic forces are 36% of the harmonic ones. The strongest bonds set that figure, which says little of a loosely held atom. Over all the modes, most of which carry little heat, the phonons' widths are on average 15.9% of their frequencies, and would be 7.5% without four-phonon scattering. Four-phonon collisions make 25% of the scattering of those that carry the heat.", "Half of the heat is carried by phonons below 39 cm⁻¹, and nine tenths below 199, in a spectrum that reaches 571 and whose widest gap runs from 381 to 498. Half is carried by free paths of over 8.3 nm, in modes that hold 0.63% of the heat capacity. Half is carried by phonons that are faster than 2.2 km/s, and half by those that live longer than 3.6 ps. These medians follow whichever modes still carry the heat, so more scattering can raise them.", "By frequency, in steps of 50 cm⁻¹ from zero, the shares of the heat are 67, 20, 2, 1, 3, 2 and 3%, with 2% above 350. By branch, counted from the lowest at each wavevector, the first 6 carry 20, 35, 29, 1, 1 and 2%, and the other 24 together 13%.", "These are the 8 modes with the largest shares of the heat on this mesh of 810 wavevectors, each with its number of equivalent wavevectors, its frequency, speed and lifetime, and their joint share: branch 3 at q = (1/9, 0, 1/5), ×8, 38 cm⁻¹, 3.7 km/s, 6.5 ps, 6.5%; branch 3 at q = (1/9, 0, 0), ×4, 23 cm⁻¹, 3.8 km/s, 9.5 ps, 4.7%; branch 2 at q = (1/9, 0, 0), ×4, 15 cm⁻¹, 2.4 km/s, 17 ps, 3.5%; branch 3 at q = (1/9, 1/9, 1/5), ×8, 44 cm⁻¹, 3.5 km/s, 4.5 ps, 3.4%; branch 2 at q = (1/9, 1/9, 1/5), ×8, 26 cm⁻¹, 2.3 km/s, 9.5 ps, 3.1%; branch 2 at q = (2/9, 1/9, 0), ×8, 32 cm⁻¹, 2.2 km/s, 10 ps, 2.7%; branch 3 at q = (0, 0, 1/5), ×2, 29 cm⁻¹, 3.7 km/s, 7.5 ps, 2.4%; branch 2 at q = (2/9, 1/9, 1/5), ×16, 34 cm⁻¹, 2.1 km/s, 5.2 ps, 2.4%. The modes nearest Γ also stand for the longer waves that the mesh misses, so their shares, and those of the lowest frequencies, depend on the mesh. The four-phonon rates are sampled at random, so the lifetime and share of a mode that is scattered mostly that way can be far off.", "It would be 26% higher without four-phonon scattering, the same with one isotope of each element, and the same by relaxation times. Tunnelling between modes gives 32% of it, or 0.28 W/(m K), which is left out of the shares of the heat above. Our own correction for the longest sound waves, which phono3py's mesh samples poorly, gives 9% of the conductivity. In grains of 100 nm, whose walls scatter every phonon, it is 0.79 W/(m K), or 92% as much. That includes 0.28 W/(m K) of tunnelling, which was calculated again with the walls' scattering added to the modes' widths. Of the heat in those grains, tunnelling aside, half is carried below 44 cm⁻¹ and nine tenths below 232, and the lowest three branches carry 81%. With tunnelling, the conductivity within such a grain is 0.76 W/(m K) along a, 0.76 along b and 0.83 along c. Tunnelling isn't calculated again for the mean values without four-phonon scattering and with one isotope of each element, but is held at 0.28 W/(m K).", "By the fitted force constants, the lowest optical mode at Γ is 81 cm⁻¹, moving the atoms mostly along c, with 100% of its kinetic energy on Cs; and the lowest mode of the waves that double the cell, at q = (1/2, 0, 1/2), is 53 cm⁻¹, moving the atoms mostly perpendicular to c, with 67% of its kinetic energy on Cs, 21% on F (15% on F2) and 12% on Mn. A mode can be low because its atoms are heavy, so these shares needn't show which atom is held most loosely.", "At 600 K its phonons are strongly damped. Heat then also shifts their frequencies, which is left out, and can change the value by a third or more.", "A separate calculation of its harmonic spectrum, by frozen waves, found no imaginary mode at its own wavevectors.", "The remaining notes are on the crystal's structure and ground state.", "The crystal's relaxation began in space group Fm-3m with 10 atoms in the primitive cell, and didn't keep that symmetry.", "The magnetic order is undecided, since the lowest states are too close to rank with confidence.", "The gap depends on the order: in r²SCAN+U and on the same k-points, another state, with opposed spins and no net moment, has a gap that is 0.15 eV wider."]}, "run_times": {"this_property": ["Drawing of randomly displaced supercells: 1 s on 4 vCPUs (AMD EPYC).", "r²SCAN+U single point, 86 runs (spin-polarised): from 10 s (30 atoms, 12 k-points) to 39 s (50 atoms, 2×2×2 k-mesh) on 16 vCPUs, summing to 28 min.", "PBEsol+U single point, 4 runs (10 atoms, spin-polarised): from 5 s (75 k-points) to 7 s (3×3×3 k-mesh, light settings) on 4 vCPUs (AMD EPYC), summing to 22 s.", "PBEsol+U search for the lowest filling of the orbitals, 2 runs (10 atoms, 16 k-points, spin-polarised, light settings): 2 to 3 s each on 4 vCPUs (AMD EPYC).", "PBEsol+U relaxation (10 atoms, 75 k-points, spin-polarised, 7 steps): 11 s on 4 vCPUs (AMD EPYC).", "PBEsol+U relaxation (10 atoms, 6×6×6 k-mesh, spin-polarised, 2 steps): 5 s on 16 vCPUs (AMD EPYC).", "PBEsol+U single point with band energies, 3 runs (10 atoms, 6×6×6 k-mesh, spin-polarised): from 14 s (bands at 17 k-points) to 23 s (bands at 60 k-points) on 4 vCPUs (AMD EPYC), summing to 51 s.", "PBEsol+U DFPT permittivity and Born charges with their ground state (10 atoms, 5×5×5 k-mesh, further k-points of its own for the field's response, spin-polarised): 16 s on 16 vCPUs (AMD EPYC).", "phono3py and FourPhonon, phonon Boltzmann transport with three-phonon scattering and randomly sampled four-phonon processes, after a fit of force constants to given forces (10 atoms, 810 three-phonon q-points): 2.8 min on 16 vCPUs (AMD EPYC).", "Together these used 8.4 vCPU-hours."]}}